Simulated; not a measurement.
{"formula": "FeB", "space_group": "Pnma", "property": "the formation energy and the cohesive energy", "method": {"name": "the RPA on formation and cohesion, starting from the crystal as relaxed in r²SCAN", "program": "VASP 6.6.1", "as_run": ["VASP calculated the energy by the RPA, with exact exchange, on r²SCAN's orbitals, for the structure that r²SCAN relaxed, and moved no atom."], "by_quantity": ["formation energy, cohesive energy: RPA"], "in_general": "Exact exchange plus correlation in the random-phase approximation (RPA), on r²SCAN's orbitals, for the relaxed crystal, its elements and most free atoms, without vibrations. It takes metals and magnets. In our tests it missed 41 measured formation enthalpies by 0.05 eV per atom on average, and r²SCAN by 0.07. Twelve light insulators' cohesive energies were 0.1 to 0.4 eV per atom below the measurements in Goldzak et al. (2022). VASP gives the exchange and correlation energies. In a second check, our DFT code repeats them for the crystal and most elements, but no free atom. Our own scripts combine and extrapolate runs with several cutoffs, k-meshes, boxes and frozen cores.", "caveats": ["In our two tests on magnetic alloys the RPA was no surer than r²SCAN: both came within 0.02 eV per atom of CoPt's measured formation enthalpy, and bound FePt about 0.1 too strongly.", "The error is judged from the changes with the k-mesh and from tests against a second program. The cohesive energy's error also has an allowance for the free atoms, which is largest, and partly a guess, for an open d shell. Both errors leave out the RPA's own error.", "The RPA's orbitals, r²SCAN's and not PBEsol's, were chosen here partly because they matched measured energies and volumes slightly better, in tests that may have included this crystal."]}, "notes": ["VASP calculated the energy by the RPA, with exact exchange, on r²SCAN's orbitals, for the structure that r²SCAN relaxed, and moved no atom.", "In our two tests on magnetic alloys the RPA was no surer than r²SCAN: both came within 0.02 eV per atom of CoPt's measured formation enthalpy, and bound FePt about 0.1 too strongly.", "The energy of FeB is raised by an estimated 0.01 eV per atom, in step with its pure elements' when their magnetism is taken from PBEsol's orbitals, which give truer moments.", "Each code has its own such shift, which cancels in a formation energy as far as the atoms keep their elements' moments.", "The error is judged from the changes with the k-mesh and from tests against a second program. The cohesive energy's error also has an allowance for the free atoms, which is largest, and partly a guess, for an open d shell. Both errors leave out the RPA's own error. The calculations went as far as 40 k-points for FeB, with reduced cutoffs on the finest mesh."], "values": {"formation_energy_by_the_RPA_in_eV_per_atom": -0.24, "cohesive_energy_by_the_RPA_in_eV_per_atom": 5.15}, "structure": {"cell": {"a": 5.488, "b": 2.926, "c": 4.05}, "sites": [["Fe", "4c", 0.1806, 0.25, 0.1207], ["B", "4c", 0.0357, 0.25, 0.6156]], "relaxed_in": "r²SCAN", "starting_structure": "a measured one from the Crystallography Open Database"}, "notes_on_the_results": {"notes": ["Formation energy by the RPA: −0.24 ± 0.05 eV per atom, from ferromagnetic bcc Fe (space group Im-3m) and α-rhombohedral B (space group R-3m), whose energies were found beforehand. r²SCAN makes the moments of metallic Fe too large, so the magnetic part of its energy is the RPA's on PBEsol's orbitals, which in VASP raises the metal's energy by 0.03 eV for each Fe atom. Solid Fe and B are as r²SCAN+rVV10 relaxed them.", "r²SCAN itself gives a formation energy of −0.246 eV per atom.", "Cohesive energy by the RPA: 5.15 ± 0.31 eV per atom, from free atoms, without zero-point motion. For comparison, it gives 4.2 ± 0.6 for ferromagnetic bcc Fe and 5.59 for α-rhombohedral B, in eV per atom.", "r²SCAN itself gives a cohesive energy of 5.67 eV per atom. On the same structure as the RPA, exact exchange alone gives −0.6 eV per atom, so that without correlation the crystal wouldn't be bound.", "FeB was run with spin, in the magnetic order that it was relaxed in, and r²SCAN's orbitals give it up to 2.2 μB on an atom."], "on_the_method": {"uncertainty_of_the_calculation": {"formation energy": "0.05 eV per atom", "cohesive energy": "0.31 eV per atom"}}}, "run_times": {"this_calculation": ["Choice of k-meshes: 2 s on 4 vCPUs (AMD EPYC).", "VASP, r²SCAN ground state, 2 runs (16 atoms, spin-polarised): 54 s (6 k-points) and 94 min (1,728 k-points) on 16 vCPUs (AMD EPYC).", "VASP, RPA@r²SCAN total energy with its ground state (16 atoms, 6 k-points, 460 eV cutoff, all bands, 307 eV response cutoff, spin-polarised): 73 min on 32 vCPUs (AMD EPYC).", "VASP, RPA@r²SCAN total energy at reduced cutoffs with its ground state (16 atoms, 6 k-points, 380 eV cutoff, bands to 220 eV, 150 eV response cutoff, spin-polarised): 9.3 min on 16 vCPUs (AMD EPYC).", "VASP, RPA@r²SCAN total energy at reduced cutoffs with its ground state, 2 runs (16 atoms, 380 eV cutoff, bands to 220 eV, 150 eV response cutoff, spin-polarised): 14 min (12 k-points) and 1.8 h (40 k-points) on 32 vCPUs (AMD EPYC).", "Together these used 132 vCPU-hours."]}}